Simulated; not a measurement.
{"material": "KAu2", "space_group": "P6_3/mmc (194)", "method": "Plane-wave PAW DFT in our DFT code, on a perfect, fully ordered crystal, which may really be disordered, or stable only at another pressure or temperature. The main method, r²SCAN, relaxed it at 0 K within its space group, and searched its primitive cell for a lower electronic or magnetic state. Its Fermi surface is in r²SCAN, PBEsol, LAK (the meta-GGA of Lebeda, Aschebrock and Kümmel), HSE06 and r²SCAN with spin–orbit coupling, all from that structure and any moments, with no further search. Spin–orbit coupling is left out unless it's named. The interpolated bands were cut into sheets at a row of energies, for a thermal mean at 295 K, and Chambers's formula was summed over the electrons' semiclassical orbits on them, without magnetic breakdown. Except in any section on phonons, the scattering isn't calculated. Every state is assumed to have either the same mean free path λ or the same relaxation time, whose size then cancels from the weak-field Hall coefficient.", "definitions": "The Hall tensor R is that of E = (R B) × J, and is negative for electrons. Its mean is a third of its trace. The Hall density is 1/|eR|, from that mean, and counts the carriers only for a single round pocket. ρλ is the resistivity times an equal path, and its mean is that of the mean conductivity. The Hall mobility is the size of the mean R over the mean resistivity, so in an anisotropic metal it mixes directions. It's left out where the anisotropy is extreme, or puts it above the mobility for every choice of axes. The ballistic conductance is per area of the named plane. x lies along a, y in the plane of a and b, and z at right angles to both.", "tests": "Our tests, as shares of a Hall tensor's largest component (or of 0.5e-10 m³/C, if that is more), for assumed scattering: in the main method, finer meshes and sheets moved about 4,000 metals' tensors at 0 K by a median 0.3%, about one in 100 by over 10%, and the worst by 56%. Our own sum over the triangles stands in for the orbits where the usual sheets failed, where ρλ differs over tenfold between directions, or where the tensors at 0 and 295 K lie very far apart. In PBEsol, VASP with BoltzTraP2 repeated 131 cells of up to 8 atoms within a median 2.5% for equal paths and 5% for equal times, though a tenth were over about 20% off, and the worst 73%. The finer settings moved the mean transverse magnetoresistance at 100 T nm by a median 0.3% of itself and up to 20%, where it's over 0.001%. HSE06's k-mesh is twice as coarse as the others', and neither it nor the phonons' meshes were tested.", "lab_check": "Our Hall coefficients missed their lab check, which was fixed beforehand for equal paths. In 15 nonmagnetic compounds at room temperature, two of them silicides and none an aluminide, the main method's differed from the measured ones by a median 59%, with one sign wrong, and 5 of 14 elements' signs were wrong too. For equal times the compounds' differed by 57%, with no sign wrong. With the phonons' own scattering they differed by 39%, with no sign wrong, in the 14 that gave a value. Most of the measurements are of films or were read off figures, and three doubtful ones were left out. Other studies of three of our worst misses, which we looked for only afterwards, differ from those used by up to tenfold and lie nearer to ours, so these figures may overstate our errors up to twofold.", "series": ["The Au–K system: Hall coefficients", "Crystals in P6_3/mmc with 4 K and 2+6 X in the primitive cell: Hall coefficients"], "doubts": ["Some of these results are doubtful; see the notes after them."], "with_the_phonons'_scattering": "Its phonons weren't calculated, so its stability is unchecked too.", "Hall_coefficient_at_295_K_for_assumed_scattering_1e-10_m3_C": {"r²SCAN": {"equal_mean_free_paths": {"field along a": -0.719, "field along c": -5.1, "mean": -2.18}, "equal_relaxation_times": {"field along a": -1.24, "field along c": -2.69, "mean": -1.72}}, "PBEsol": {"equal_mean_free_paths": {"field along a": -0.721, "field along c": -4.95, "mean": -2.13}, "equal_relaxation_times": {"field along a": -1.23, "field along c": -2.89, "mean": -1.78}}, "LAK": {"equal_mean_free_paths": {"field along a": -0.756, "field along c": -5.12, "mean": -2.21}, "equal_relaxation_times": {"field along a": -1.38, "field along c": -2.03, "mean": -1.59}}, "HSE06": {"equal_mean_free_paths": {"field along a": -0.693, "field along c": -5.2, "mean": -2.19}, "equal_relaxation_times": {"field along a": -1.18, "field along c": -3.97, "mean": -2.11}}, "r²SCAN with spin–orbit coupling": {"equal_mean_free_paths": {"field along a": -0.613, "field along c": -5.1, "mean": -2.11}, "equal_relaxation_times": {"field along a": -0.799, "field along c": -3.21, "mean": -1.6}}}, "its_mean_for_equal_paths": {"sign": "All 5 methods with a value have it negative, though they share that assumption.", "range_across_methods_1e-10_m3_C": 0.1, "as_percent_of_their_mean_size": 4.6}, "from_that_mean": {"r²SCAN": {"sign": "as of electrons", "Hall_density_1e22_per_cm3": 2.86, "Hall_density_per_atom": 0.652, "Hall_mobility_for_each_nm_of_path_cm2_V_s": 1.07}, "PBEsol": {"sign": "as of electrons", "Hall_density_1e22_per_cm3": 2.93, "Hall_density_per_atom": 0.668, "Hall_mobility_for_each_nm_of_path_cm2_V_s": 1.04}, "LAK": {"sign": "as of electrons", "Hall_density_1e22_per_cm3": 2.82, "Hall_density_per_atom": 0.643, "Hall_mobility_for_each_nm_of_path_cm2_V_s": 1.09}, "HSE06": {"sign": "as of electrons", "Hall_density_1e22_per_cm3": 2.84, "Hall_density_per_atom": 0.648, "Hall_mobility_for_each_nm_of_path_cm2_V_s": 1.07}, "r²SCAN with spin–orbit coupling": {"sign": "as of electrons", "Hall_density_1e22_per_cm3": 2.96, "Hall_density_per_atom": 0.674, "Hall_mobility_for_each_nm_of_path_cm2_V_s": 1.01}}, "by_band_in_r²SCAN_for_equal_paths": {"about": "The bands near the Fermi level, upwards in energy, but for those with next to no part. Two that a screw axis sticks together on a face of the zone count as one.", "bands": [{"percent_of_the_conductivity": 48.5, "part_of_the_mean_Hall_coefficient_1e-10_m3_C": 2.28}, {"percent_of_the_conductivity": 51.5, "part_of_the_mean_Hall_coefficient_1e-10_m3_C": -4.46}]}, "magnetoresistance": {"about": "The rise of the resistivity in a field, in % and to no finer than 0.001, for equal paths. It depends only on the field times the path. A mean is over fields and currents along x, y and z. These values have no lab check.", "transverse_mean": {"r²SCAN": {"100 T nm": 0.8, "1000 T nm": 30.0}, "PBEsol": {"100 T nm": 0.81, "1000 T nm": 30.0}, "LAK": {"100 T nm": 0.77, "1000 T nm": 29.0}, "HSE06": {"100 T nm": 0.82, "1000 T nm": 29.0}, "r²SCAN with spin–orbit coupling": {"100 T nm": 0.83, "1000 T nm": 31.0}}, "longitudinal_mean": {"r²SCAN": {"100 T nm": 0.23, "1000 T nm": 7.3}, "PBEsol": {"100 T nm": 0.24, "1000 T nm": 7.6}, "LAK": {"100 T nm": 0.21, "1000 T nm": 6.9}, "HSE06": {"100 T nm": 0.24, "1000 T nm": 7.5}, "r²SCAN with spin–orbit coupling": {"100 T nm": 0.22, "1000 T nm": 6.6}}, "in_r²SCAN_at_100_T_nm": {"field along x": {"current along x": 0.31, "current along y": 0.81, "current along z": 0.91}, "field along y": {"current along x": 0.81, "current along y": 0.31, "current along z": 0.91}, "field along z": {"current along x": 0.68, "current along y": 0.68, "current along z": 0.063}}}, "Fermi_surface": {"r²SCAN": {"rho_lambda_1e-16_ohm_m2": {"along a": 20.0, "along c": 20.9, "mean": 20.3}, "mean_speed_1e5_m_s": 9.81, "ballistic_conductance_1e15_S_m2": {"(0001)": 0.306, "(10-10)": 0.334, "(11-20)": 0.35, "(10-11)": 0.379}}, "PBEsol": {"rho_lambda_1e-16_ohm_m2": {"along a": 20.2, "along c": 20.8, "mean": 20.4}, "mean_speed_1e5_m_s": 9.26, "ballistic_conductance_1e15_S_m2": {"(0001)": 0.31, "(10-10)": 0.334, "(11-20)": 0.349, "(10-11)": 0.378}}, "LAK": {"rho_lambda_1e-16_ohm_m2": {"along a": 19.8, "along c": 21.2, "mean": 20.2}, "mean_speed_1e5_m_s": 10.0, "ballistic_conductance_1e15_S_m2": {"(0001)": 0.302, "(10-10)": 0.337, "(11-20)": 0.352, "(10-11)": 0.381}}, "HSE06": {"rho_lambda_1e-16_ohm_m2": {"along a": 20.4, "along c": 20.6, "mean": 20.5}, "mean_speed_1e5_m_s": 10.7, "ballistic_conductance_1e15_S_m2": {"(0001)": 0.311, "(10-10)": 0.33, "(11-20)": 0.344, "(10-11)": 0.376}}, "r²SCAN with spin–orbit coupling": {"rho_lambda_1e-16_ohm_m2": {"along a": 20.6, "along c": 21.1, "mean": 20.8}, "mean_speed_1e5_m_s": 9.19, "ballistic_conductance_1e15_S_m2": {"(0001)": 0.303, "(10-10)": 0.326, "(11-20)": 0.342, "(10-11)": 0.369}}}, "at_0_K": {"Hall_coefficient_1e-10_m3_C": {"r²SCAN": {"equal_mean_free_paths": {"field along a": -0.719, "field along c": -5.1, "mean": -2.18}, "equal_relaxation_times": {"field along a": -1.23, "field along c": -2.68, "mean": -1.72}}}, "largest_change_of_a_component_with_finer_meshes_and_sheets_in_r²SCAN": {"equal_mean_free_paths": {"1e-10_m3_C": 0.004, "percent_of_the_largest_component": 0.1}, "equal_relaxation_times": {"1e-10_m3_C": 0.007, "percent_of_the_largest_component": 0.3}}}, "copper_calculated_likewise": {"Hall_coefficient_at_295_K_1e-10_m3_C": {"with_the_phonons'_scattering": {"r²SCAN": -0.399, "PBEsol": -0.389, "RPBE": -0.477}, "equal_mean_free_paths": {"r²SCAN": -0.357, "PBEsol": -0.358, "LAK": -0.35, "HSE06": -0.375}, "equal_relaxation_times": {"r²SCAN": -0.452, "PBEsol": -0.453, "LAK": -0.444, "HSE06": -0.472}}, "transverse_magnetoresistance_at_100_T_nm_percent": {"r²SCAN": 0.027, "PBEsol": 0.027, "LAK": 0.027, "HSE06": 0.028}}, "structure_in_r²SCAN": {"conventional_cell": {"lengths_A": [5.6584, 5.6584, 9.8584], "angles_deg": [90.0, 90.0, 120.0]}, "primitive_vectors_A": [[5.6584, 0.0, 0.0], [-2.8292, 4.9003, 0.0], [0.0, 0.0, 9.8584]], "fractional_sites": [["K", 0.3333, 0.6667, 0.0606], ["K", 0.6667, 0.3333, 0.5606], ["K", 0.6667, 0.3333, 0.9394], ["K", 0.3333, 0.6667, 0.4394], ["Au", 0.0, 0.0, 0.0], ["Au", 0.0, 0.0, 0.5], ["Au", 0.833, 0.666, 0.25], ["Au", 0.334, 0.167, 0.25], ["Au", 0.833, 0.167, 0.25], ["Au", 0.167, 0.334, 0.75], ["Au", 0.666, 0.833, 0.75], ["Au", 0.167, 0.833, 0.75]]}, "notes_on_the_results": {"doubts": ["In HSE06 the program warned of a possible lower state, with a gap or unpaired spins, though true metals can get that warning too. None was searched for."]}, "run_times": ["r²SCAN relaxation of the crystal, with a search for lower electronic states, in our DFT code (12 atoms): 135 s on 32 vCPUs (AMD EPYC 9755).", "r²SCAN Fermi sheets at 295 K, with their orbits in a magnetic field, in our DFT code (12 atoms): 44 s on 16 vCPUs (AMD EPYC).", "r²SCAN Fermi sheets at 0 K, with their orbits in a magnetic field, in our DFT code, 2 runs (12 atoms): 19 to 86 s each on 16 vCPUs (AMD EPYC, Intel Xeon).", "PBEsol Fermi sheets at 295 K, with their orbits in a magnetic field, in our DFT code (12 atoms): 95 s on 16 vCPUs (Intel Xeon).", "LAK Fermi sheets at 295 K, with their orbits in a magnetic field, in our DFT code (12 atoms): 42 s on 16 vCPUs (AMD EPYC).", "HSE06 Fermi sheets at 295 K, with their orbits in a magnetic field, in our DFT code (12 atoms): 80 s on 16 vCPUs (AMD EPYC).", "r²SCAN with spin–orbit coupling Fermi sheets at 295 K, with their orbits in a magnetic field, in our DFT code (12 atoms): 109 s on 16 vCPUs (AMD EPYC)."]}